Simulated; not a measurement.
{"formula": "Ag2CdSiSe4", "space_group": "I-42m", "property": "point defect", "of": {"defect": "Ag vacancy"}, "method": {"name": "DD-RSH-CAM supercell at one k-point, with the atoms held where r²SCAN+rVV10 left them after a search in PBEsol, and corrected for its size", "program": "VASP 6.6.1, with our DFT code for the band gap and the permittivities, and pydefect 0.10.1 for the correction", "known_error": "This sort of defect wasn't checked systematically, but donors' levels deeper than 0.1 eV were 0.4 eV from measured ones on average, and anion vacancies' 0.2 eV."}, "notes": ["Charges from +1 to −1 were calculated, in a supercell of 48 atoms whose images lie 11.0 Å apart. There, at one mean-value k-point, away from Γ, VASP relaxed six defect structures with PBEsol, and then, with r²SCAN+rVV10, the best at each charge that the defect held. A relaxation stops, often at its first step in the second functional, once it is predicted to gain under 4 meV more in the first or 8 meV in the second, and that gain is counted. One that runs out of steps may have up to 50 meV left. The size correction (after Kumagai and Oba) uses a static permittivity of 9.1 to 10.7 by axis.", "The remaining notes are on the crystal's structure and ground state.", "Another structure of this formula, one from our own calculations in space group I-4, lies 12 meV per atom below the crystal.", "r²SCAN+rVV10 puts Cu's and Ag's filled d levels too high, so such a compound's gap is typically 0.6 to 1.1 eV too narrow, and can close."], "caution": "Some of these results are doubtful; see the notes after them.", "values": {"stable_charges": null, "transition_levels": null}, "structure": {"cell": {"a": 5.805, "c": 12.01}, "sites": [["Ag", "4d", 0, 0.5, 0.25], ["Cd", "2a", 0, 0, 0], ["Si", "2b", 0, 0, 0.5], ["Se", "8i", 0.2217, 0.2217, 0.3846]], "relaxed_in": "r²SCAN+rVV10", "starting_structure": "a calculated one, made by putting other elements into a structure from the Materials Project or the Crystallography Open Database and relaxing it with the learned potential PET-OMat"}, "ground_state": {"method": "r²SCAN+rVV10", "program": "our DFT code", "energy_above_hull_meV_per_atom": 30, "magnetic_order": "none"}, "notes_on_the_results": {"notes": ["VASP then ran DD-RSH-CAM on two of the defect's structures and on the perfect cell, with the atoms held. Those are the states that were stable in r²SCAN or might become so, and the hybrid hasn't tested any other charge. The valence-band top is the perfect cell's highest level, moved by r²SCAN's step from its k-point to the true top, and the gap of 1.8 eV is DD-RSH-CAM's by our DFT code. DD-RSH-CAM's share of exact exchange falls from 100% at short range to 14% at long range, which is the inverse of the crystal's electronic permittivity, and is half way between at 0.4 Å.", "Its levels in DD-RSH-CAM aren't settled, since at a charge of 0 a carrier has a wide orbital, which in so small a cell gains up to 0.2 eV too much by exchange with itself.", "Counting from the valence-band top, the study from r²SCAN+rVV10's energies, in HSE06's gap of 1.4 eV, has (0/−1) shallow, about 0.1 eV from the valence-band top by a hydrogen-like model.", "These further numbers aren't settled. By DD-RSH-CAM's own states, at 0 and −1, (0/−1) lies 0.16 eV above the valence-band top. The energy of so spread a hole depends on the cell. At its one k-point, the perfect crystal's highest filled level lies 0.23 eV below the valence-band top, and the hole gains up to 0.24 eV by exchange with itself."]}, "run_times": {"this_property": ["Our DFT code, r²SCAN DFPT permittivity and Born charges with their ground state (8 atoms, 147 k-points, 8×8×8 k-mesh for the density and further k-points of its own for the field's response): 89 s on 16 vCPUs (AMD EPYC).", "Our DFT code, RPA@r²SCAN dielectric matrix at one q-point with its ground state (8 atoms, 4 k-points, 844 empty bands, 150 eV screening cutoff): 20 s on 16 vCPUs (AMD EPYC).", "Our DFT code, DD-RSH-CAM single point (8 atoms, 75 k-points): 52 s on 16 vCPUs (AMD EPYC).", "Our DFT code, DD-RSH-CAM's screened stand-in single point with band energies (8 atoms, 75 k-points, bands at 2 k-points): 78 s on 16 vCPUs (Intel Xeon).", "Our DFT code, r²SCAN single point, 2 runs (8 atoms): 8 s (200 k-points) and 9 s (75 k-points) on 4 vCPUs.", "Our DFT code, r²SCAN single point with band energies, 3 runs (8 atoms): from 7 s (5×5×5 k-mesh, bands at 4 k-points) to 16 s (147 k-points, bands at 71 k-points) on 4 vCPUs, summing to 34 s.", "Our DFT code, HSE06 single point with band energies (8 atoms, 75 k-points, bands at 2 k-points): 79 s on 16 vCPUs (Intel Xeon).", "Our DFT code, r²SCAN DFPT Γ-point phonons, permittivity and Born charges with their ground state (8 atoms, 147 k-points, 8×8×8 k-mesh for the density and further k-points of its own for the field's response): 8.8 min on 4 vCPUs (Intel Xeon Platinum 8259CL).", "pydefect, finite-size charge corrections, 7 runs: 1 to 4 s each on 4 vCPUs, summing to 15 s.", "Its runs, timed or not, include those on the perfect crystal, and the semilocal search for the defect's structures."]}}